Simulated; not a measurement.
{"formula": "AgCuAl2Te4", "space_group": "I-42m", "property": "point defect", "of": {"defect": "Sr on Ag's site"}, "method": {"name": "DD-RSH-CAM supercell at one k-point, with the atoms held where r²SCAN+rVV10 left them after a search in PBEsol, and corrected for its size", "program": "VASP 6.6.1, with our DFT code for the band gap and the permittivities, and pydefect 0.10.1 for the correction", "known_error": "Seventeen donors' levels were 0.19 eV from measured ones on average, but the six deeper than 0.1 eV were 0.4 off and the worst 1.7."}, "notes": ["Charges from +1 to −1 were calculated, in a supercell of 48 atoms whose images lie 11.4 Å apart. There, at one mean-value k-point, away from Γ, VASP relaxed twelve defect structures with PBEsol, and then, with r²SCAN+rVV10, the best at each charge that the defect held. A relaxation stops, often at its first step in the second functional, once it is predicted to gain under 4 meV more in the first or 8 meV in the second, and that gain is counted. One that runs out of steps may have up to 50 meV left. The size correction (after Kumagai and Oba) uses a static permittivity of 9.5 to 10.0 by axis.", "VASP then ran DD-RSH-CAM on four of the defect's structures and on the perfect cell, with the atoms held. Those are the states that were stable in r²SCAN or might become so, and the hybrid hasn't tested any other charge. The valence-band top is the perfect cell's highest level, moved by r²SCAN's step from its k-point to the true top, and the gap of 1.8 eV is DD-RSH-CAM's by our DFT code. These values leave out spin–orbit coupling, which narrows the ground state's gap by 0.17 eV. DD-RSH-CAM's share of exact exchange falls from 100% at short range to 12% at long range, which is the inverse of the crystal's electronic permittivity, and is half way between at 0.4 Å. In our tests DD-RSH-CAM gives Cu₂O its measured gap, but makes those of CuCl, CuBr and CuI 0.5 to 0.8 eV too wide.", "Only the nearest neighbours are listed, so longer bonds may be left out.", "A shallow level's depth isn't the hybrid's own, since the model takes its mass and permittivity from the study in r²SCAN.", "The remaining notes are on the crystal's structure and ground state.", "r²SCAN+rVV10 puts Cu's and Ag's filled d levels too high, so such a compound's gap is typically 0.6 to 1.1 eV too narrow, and can close.", "With spin–orbit coupling a gap in r²SCAN+rVV10 is usually too narrow, so it needn't be nearer the real one than the gap without."], "values": {"host_band_gap_eV": 1.8, "stable_charges": [1, 0], "transition_levels": [{"charges": "+1/0", "above_valence_band_eV": 1.78, "below_conduction_band_eV": 0.02, "kind": "shallow donor"}]}, "structure": {"cell": {"a": 6.072, "c": 12.382}, "sites": [["Ag", "2a", 0, 0, 0], ["Cu", "2b", 0, 0, 0.5], ["Al", "4d", 0, 0.5, 0.25], ["Te", "8i", 0.2368, 0.2368, 0.3747]], "relaxed_in": "r²SCAN+rVV10", "starting_structure": "a calculated one from the Alexandria database"}, "ground_state": {"method": "r²SCAN+rVV10", "program": "our DFT code", "energy_above_hull_meV_per_atom": 22, "magnetic_order": "none"}, "notes_on_the_results": {"notes": ["As the Fermi level rises through the gap, the defect's charge goes from +1 to 0. (+1/0) is shallow: no deeper state of its electron was found, and a hydrogen-like model with a calculated band mass of 0.17 free-electron masses binds it by roughly 0.024 eV. No negative state was found to be stable in the gap (though the crossing (+1/−1) lies only 0.02 eV inside the conduction band).", "Counting from the valence-band top, the study from r²SCAN+rVV10's energies, in HSE06's gap of 1.5 eV, has (+1/0) shallow, about 0.024 eV from the conduction-band bottom by a hydrogen-like model.", "At a charge of +1, it has 4 Te at 3.08 Å, where Ag had 4 Te at 2.74 Å.", "At a charge of −1 the extra electrons spread widely from each of the search's usual starting structures that settled in PBEsol, whose conduction band lies too low. So four distorted starting structures were relaxed again at a k-point where that band lies 0.32 eV higher. The lowest structure that kept those electrons localised was relaxed in r²SCAN+rVV10 at the usual k-point, and kept them there too."]}, "run_times": {"this_property": ["Our DFT code, r²SCAN DFPT permittivity and Born charges with their ground state (8 atoms, 5×5×5 k-mesh, 9×9×9 k-mesh for the density and further k-points of its own for the field's response): 2.3 min on 16 vCPUs (AMD EPYC).", "Our DFT code, RPA@r²SCAN dielectric matrix at one q-point with its ground state (8 atoms, 4 k-points, 952 empty bands, 150 eV screening cutoff): 23 s on 16 vCPUs (AMD EPYC).", "Our DFT code, DD-RSH-CAM single point (8 atoms, 75 k-points): 55 s on 16 vCPUs (AMD EPYC).", "Our DFT code, DD-RSH-CAM's screened stand-in single point with band energies (8 atoms, 75 k-points, bands at 3 k-points): 91 s on 16 vCPUs (AMD EPYC).", "Our DFT code, r²SCAN single point, 2 runs (8 atoms): 7 s (36 k-points) and 14 s (200 k-points) on 4 vCPUs (AMD EPYC).", "Our DFT code, r²SCAN single point with band energies, 2 runs (8 atoms, 36 k-points): 10 s (bands at 14 k-points) and 15 s (bands at 49 k-points) on 4 vCPUs (AMD EPYC).", "Our DFT code, HSE06 single point with band energies (8 atoms, 75 k-points, bands at 3 k-points): 83 s on 16 vCPUs (AMD EPYC).", "Our DFT code, r²SCAN single point with band energies (8 atoms, 75 k-points, bands at 4 k-points): 8 s on 4 vCPUs (AMD EPYC).", "Our DFT code, r²SCAN DFPT Γ-point phonons, permittivity and Born charges with their ground state (8 atoms, 5×5×5 k-mesh, 9×9×9 k-mesh for the density and further k-points of its own for the field's response): 2.0 min on 16 vCPUs (AMD EPYC).", "pydefect, finite-size charge corrections, 15 runs: 2 to 3 s each on 4 vCPUs (AMD EPYC), summing to 37 s.", "Its runs, timed or not, include those on the perfect crystal, and the semilocal search for the defect's structures."]}}